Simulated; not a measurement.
{"property": "the formation energy and dipole of a step, from a vicinal face", "crystal": "bcc Ta", "terrace": "(110)", "step": "the step along [001]", "vicinal_face": "(750)", "PBEsol_sizes_ang": {"terraces' width": 13.93, "step's period": 3.28, "step's height": 2.32}, "series": ["The step along [001] on Ta(110), by the terraces' width", "The step along [001] between (110) terraces, on the (750) faces of bcc crystals, by the crystal"], "method": "Plane-wave PAW DFT in VASP 6.6.1, in r²SCAN+rVV10, PBEsol, RPBE and LDA, with the dataset Ta_pv (made for PBE), a cutoff of 400 eV and 0.3 eV of first-order Methfessel–Paxton smearing, from which the energies are extrapolated to none. In rVV10, b is 11.95. PBEsol relaxed the atoms, keeping their symmetry, until no force passed 0.007 eV/Å, with rough real-space projectors and 15 k-points in the whole zone. Each method's energy is a single point on that structure, stretched to the method's own bulk lattice, on 80 k-points in PBEsol and as dense a mesh in the others. Each slab's energy includes a small correction for the truncation of its Ewald sum. The runs have no spin. There is no spin–orbit, zero-point or thermal term. No reconstruction was tried, though some real faces and edges have one.", "definitions": "A vicinal face is a regular staircase of terraces and steps, each one layer high. The step's energy is the face's energy less that of its terraces, for each period or length of step, so it includes the steps' interaction at this spacing. The terraces' part is read from a straight line through the energies of relaxed flat slabs of 3 to 11 layers, whose single points have 1392 k-points, at as many Ta atoms for the area projected on the terrace. That fit, and the mean that gives the terrace's work function, weight the thicker slabs more. The dipole is the fall in the work function from the flat terrace's, times the face's area for each period of step and the vacuum's permittivity, and is positive with its positive end outward. Each slab was cut from the bulk crystal with a centre of inversion, so that its two faces are alike, and no atom is held. Lengths are in Å, and atoms are listed from the outermost in. Neighbours are those within 3.41 Å as cut. An atom's move and the mean change in its distances to them are from the slab as cut. Its d centre is the mean energy of its filled d states, relative to the Fermi level.", "known_errors": "This method missed our check against 13 measured step energies, some of which are free energies at high temperature. r²SCAN+rVV10's median error was 17% (PBEsol 11%, LDA 14%, RPBE 41%), within our mark of 20%, but only 61% of clearly different pairs came in the right order, where we asked for 80%. Its eight values on Cu, Ag, Pt and Pb were all within 20%, and two on TiN(100) within 31%. On Nb(110) it was five times the measured value, whose surface probably held oxygen. Its dipoles were 28% under the measured one on Cu(111), and 76% under on Pt(111). In PBEsol tests, steps' energies on Cu(111), Cu(100), Ru(0001), Mo(110) and Ir(111) stayed within ±1.5% in slabs 16 to 24 Å thick. Al's were up to 17% higher at 18 Å than at 24 Å with a denser k-mesh and wider smearing, and their dipoles were up to 3.5 times as large, or of the other sign. From 24 to 36 Å, four of Al's then stayed within ±3%, though their dipoles still moved by 10 to 28%. One on Ir(110) varied by ±9% from 18 to 30 Å, one on Pb(100) by ±10% from 18 to 24 Å, and one on Pb(111) by ±13% from 18 to 36 Å. On wide terraces of Cu and Ag, a k-mesh 1.7 times as dense each way moved them by 1 to 3%. Relaxing in each method moved those on Cu, Ru, Mo and TiN(100) by at most 0.5%. None of 13 steps found a lower structure when shaken in a cell twice as long.", "step_energy_meV_per_period": {"r²SCAN+rVV10": 455, "PBEsol": 476, "RPBE": 380, "LDA": 500}, "step_energy_meV_per_ang": {"r²SCAN+rVV10": 137.8, "PBEsol": 145.0, "RPBE": 113.8, "LDA": 153.3}, "agreement": "The methods agree on its sign, and their range is 26% of their mean.", "changes_in_PBEsol's_energy_per_period_in_numerical_checks": {"a slab about 13 Å thick in place of 18": "+21 meV (4%)", "a k-mesh about 1.25 times as coarse each way": "-10 meV (2%)", "the two flat slabs of the nearest thicknesses in place of the line through all": "+14 meV (3%)"}, "trial_with_spin": "In r²SCAN+rVV10, on the relaxation's k-mesh and begun with 1 μB on each transition-metal atom, the thinner slab kept no moment over 0.05 μB.", "vicinal_face's_surface_energy_J_per_m2": {"r²SCAN+rVV10": 2.928, "PBEsol": 2.72, "RPBE": 2.32, "LDA": 2.786}, "vicinal_face's_work_function_eV": {"r²SCAN+rVV10": 4.55, "PBEsol": 4.48, "RPBE": 4.26, "LDA": 4.64}, "step_dipole_debye_per_period": {"r²SCAN+rVV10": 0.509, "PBEsol": 0.455, "RPBE": 0.469, "LDA": 0.426}, "change_in_PBEsol's_dipole_on_the_thinner_slab": "+0.005 debye (1%)", "in_PBEsol": {"missing_neighbours_per_period_beyond_the_terraces'": 2.0, "estimate_from_the_terrace's_energy_and_square_roots_of_neighbour_counts_meV_per_period": 671, "fall_in_the_step's_energy_by_relaxation_meV_per_period": 262, "slab": {"face": "(750)", "atoms": {"Ta": 47}, "thickness_in_the_terrace's_layers": 7.8, "cell_ang": [[3.282, 0.0, 0.0], [1.641, 14.118, 0.0], [0.0, 0.0, 29.6]], "upper_face's_atoms_that_lack_neighbours": ["Ta at 3.28 10.17 23.30; 8 neighbours; moved by +0.00 -0.13 -0.28; bonds -3.4%; d centre -1.55 eV", "Ta at 1.64 7.98 23.06; 10 neighbours; moved by +0.00 -0.04 -0.14; bonds -1.6%; d centre -1.65 eV", "Ta at 3.28 5.70 22.68; 10 neighbours; moved by +0.00 -0.02 -0.14; bonds -1.3%; d centre -1.55 eV", "Ta at 1.64 3.46 22.32; 10 neighbours; moved by +0.00 +0.02 -0.11; bonds -1.4%; d centre -1.57 eV", "Ta at 3.28 1.19 22.01; 10 neighbours; moved by +0.00 +0.04 -0.04; bonds -1.1%; d centre -1.53 eV", "Ta at 3.28 13.04 21.69; 11 neighbours; moved by +0.00 +0.07 +0.02; bonds +0.0%; d centre -1.57 eV", "Ta at 1.64 10.68 21.26; 13 neighbours; moved by +0.00 +0.00 -0.02; bonds -0.8%; d centre -1.84 eV"]}}, "terrace's_surface_energy_J_per_m2": {"r²SCAN+rVV10": 2.811, "PBEsol": 2.591, "RPBE": 2.223, "LDA": 2.647}, "terrace's_work_function_eV": {"r²SCAN+rVV10": 4.96, "PBEsol": 4.85, "RPBE": 4.62, "LDA": 4.99}, "bulk_lattices_ang": {"r²SCAN+rVV10": {"a": 3.303}, "PBEsol": {"a": 3.282}, "RPBE": {"a": 3.339}, "LDA": {"a": 3.259}}, "run_times": ["r²SCAN+rVV10 fit of a bulk lattice, in VASP (1 atoms): 131 s on 16 vCPUs (AMD EPYC).", "PBEsol fit of a bulk lattice, in VASP (1 atoms): 31 s on 16 vCPUs (AMD EPYC).", "RPBE fit of a bulk lattice, in VASP (1 atoms): 37 s on 16 vCPUs (AMD EPYC).", "LDA fit of a bulk lattice, in VASP (1 atoms): 33 s on 16 vCPUs (AMD EPYC).", "PBEsol relaxation of a slab, in VASP, 2 runs (34 to 47 atoms): 601 to 902 s each on 32 vCPUs (AMD EPYC).", "r²SCAN+rVV10 single point of a slab, in VASP, 2 runs (34 to 47 atoms): 274 to 3,554 s each on 32 vCPUs (AMD EPYC, Intel Xeon).", "PBEsol relaxation of a slab, in VASP, 9 runs (3 to 11 atoms): 57 to 1,126 s each on 16 vCPUs (AMD EPYC, Intel Xeon).", "r²SCAN+rVV10 single point of a slab, in VASP, 9 runs (3 to 11 atoms): 293 to 3,270 s each on 16 vCPUs (AMD EPYC).", "PBEsol single point of a slab, in VASP, 3 runs (34 to 47 atoms): 715 to 1,754 s each on 32 vCPUs (AMD EPYC, Intel Xeon).", "PBEsol single point of a slab, in VASP, 9 runs (3 to 11 atoms): 73 to 1,228 s each on 16 vCPUs (AMD EPYC, Intel Xeon).", "RPBE single point of a slab, in VASP (47 atoms): 1,358 s on 32 vCPUs (Intel Xeon).", "RPBE single point of a slab, in VASP, 9 runs (3 to 11 atoms): 98 to 1,059 s each on 16 vCPUs (AMD EPYC, Intel Xeon).", "LDA single point of a slab, in VASP (47 atoms): 1,954 s on 32 vCPUs (AMD EPYC).", "LDA single point of a slab, in VASP, 9 runs (3 to 11 atoms): 97 to 826 s each on 16 vCPUs (AMD EPYC)."]}